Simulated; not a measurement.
{"formula": "LaMoO4F", "space_group": "P2_1/c", "property": "relaxed structure and formation energy", "method": {"name": "r²SCAN", "program": "dft", "known_error": "On oxides and halides in our tests, it missed measured formation enthalpies by 0.07 eV per atom and volumes by 1% on average. Its competing phases and elements may have used any of our builds. Put on one zero, their energies agreed within 0.13 meV per atom in nine of ten, but about one magnetic run in fifty ended in another state."}, "notes": ["A learned potential took the relaxation's first steps, and DFT finished it. No distortion of lower symmetry was looked for, except any that an order of spins or orbitals brings, so the crystal may be unstable against one.", "The hull is built from a list of measured and predicted phases of these elements, in the same method. Most of those were relaxed by a learned potential and then loosely by DFT, which in a few left the potential's cell as it was.", "In our tests the cohesive energies of 22 transition metals missed by 0.4 eV per atom on average, and a compound carries its elements' errors in proportion.", "A label such as O1 counts that element's sites, in the structure's order.", "The formation energy is relative to double hcp La, bcc Mo, O₂ molecules and F₂ molecules.", "Our list of phases has no other structure of this formula, so none was compared.", "In a wide-gap oxide of Ti, V, Nb, Ta, Mo or W, the gap in r²SCAN is typically 0 to 15% below the measured edge of absorption, by our tests."], "values": {"formation_energy_eV_per_atom": -3.065, "energy_above_hull_meV_per_atom": 9, "cohesive_energy_eV_per_atom": 6.18, "band_gap_eV": 4.38, "gap_is_direct": false, "least_direct_gap_eV": 4.46, "density_g_per_cm3": 4.7, "volume_Å3_per_atom": 16.04, "magnetic_order": "none", "dimensions_of_bonding": 3, "is_polar": false, "nearest_neighbours_Å": {"Mo–O": 1.73, "La–F": 2.34}, "neighbours": {"La": "2 F at 2.34 and 2.41 Å and 6 O at 2.44 to 2.59 Å", "Mo": "4 O (1 at 1.73, 1 at 1.75 and 2 at 1.80 Å) and 1 F at 2.81 Å [MoO₄ tetrahedron]", "O1 and O4": "1 Mo at 1.80 Å and 2 La at 2.54 to 2.59 Å", "O2 and O3": "1 Mo at 1.73 to 1.75 Å and 1 La at 2.44 to 2.51 Å", "F": "2 La at 2.34 and 2.41 Å (111° apart) and 1 Mo at 2.81 Å"}, "shortest_distances_of_other_pairs_Å": {"La–Mo": 3.78, "La–La": 3.92, "Mo–Mo": 3.99}, "lowest_mixture_of_other_formulas": [{"formula": "La2Mo3O12", "space_group": "C2/c", "share_of_atoms": 0.809, "formation_energy_eV_per_atom": -2.736, "structure_is_from": "the Materials Project"}, {"formula": "LaF3", "space_group": "P-3c1", "share_of_atoms": 0.191, "formation_energy_eV_per_atom": -4.508, "structure_is_from": "the Materials Project"}], "energy_above_that_mixture_meV_per_atom": 9}, "structure": {"cell": {"a": 5.408, "b": 12.803, "c": 6.997, "beta": 112.05}, "sites": [["La", "4e", 0.137, 0.0567, 0.2985], ["Mo", "4e", 0.4235, 0.141, 0.8697], ["O", "4e", 0.2014, 0.0677, 0.9571], ["O", "4e", 0.2762, 0.6525, 0.4218], ["O", "4e", 0.3085, 0.2325, 0.29], ["O", "4e", 0.4874, 0.0692, 0.6716], ["F", "4e", 0.0549, 0.598, 0.9619]], "relaxed_in": "r²SCAN", "before_relaxation": {"source": "a guess, made by putting other elements into another crystal's structure, and relaxing or resizing it with learned potentials", "space_group": "P2_1/c", "cell": {"a": 5.433, "b": 12.824, "c": 6.987, "beta": 112.47}, "sites": [["La", "4e", 0.1369, 0.0563, 0.2983], ["Mo", "4e", 0.4194, 0.1409, 0.87], ["O", "4e", 0.1974, 0.068, 0.9573], ["O", "4e", 0.2813, 0.6521, 0.4184], ["O", "4e", 0.3064, 0.2326, 0.2891], ["O", "4e", 0.4874, 0.0685, 0.674], ["F", "4e", 0.0477, 0.5985, 0.9582]]}}, "notes_on_the_results": {"notes": ["Through its 6 O and 2 F, La shares edges with 3 La and 2 Mo, and corners with 4 Mo. Through its 4 O and 1 F, Mo shares edges with 2 La, and corners with 4 La.", "The relaxed crystal is itself among the listed phases, one built by analogy with a form of SmMoO₄F.", "No moments survive from a start with parallel spins.", "The band gap is indirect, from the zone-boundary point k = (0.5, 0, 0) to the zone-boundary point k = (0, 0, 0.5). The least direct gap lies at a point near k = (0.07, 0.06, −0.5). Here k is in the reciprocal axes of the conventional cell."]}, "run_times": {"relaxation_and_ground_state": ["The learned potential PET-MAD, first guess at the structure, which DFT may not use (28 atoms): 15 s on 4 vCPUs (AMD EPYC).", "r²SCAN single point, 2 runs (28 atoms): 12 s (24 k-points, spin-polarised) and 16 s (96 k-points) on 16 vCPUs (AMD EPYC).", "r²SCAN relaxation (28 atoms, 24 k-points, 6 steps): 18 s on 16 vCPUs (AMD EPYC).", "r²SCAN single point with band energies, 3 runs (28 atoms, 24 k-points): from 14 s (bands at 27 k-points) to 24 s (bands at 82 k-points) on 16 vCPUs (AMD EPYC), summing to 56 s.", "Together these used 28 vCPU-minutes."]}}